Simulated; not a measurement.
{"reaction": "SnMe3I → SnMe3 + I", "what": "Loss of I from iodotrimethyltin as a radical, in the gas", "ligands": {"Me": "methyl"}, "about": "Each species is calculated as one uncharged molecule in vacuum, in its lowest form found, whatever its form in a real solid, liquid or vapour. Molecules are chosen to fill series, and some have never been made.", "series": ["Loss of I from MMe3I as a radical, in the gas", "Loss of X from SnMe3X as a radical, in the gas", "Loss of I from SnIZ3 as a radical, in the gas"], "method": {"program": "The DFT code, in Gaussian basis sets, with all electrons and scalar relativity (X2C).", "structures": "Shapes, conformers and spins were searched with the learned potential OrbMol-v2. The lowest few of each spin were then relaxed in PBE0-D3(BJ), which also gave the harmonic vibrations. That used x2c-TZVPPall on C and H, and the energies' basis on other atoms.", "energies": "Single points on those structures, each with a search for lower electronic states, in x2c-TZVPPall (quadruple zeta from K on) with added diffuse functions, and with no counterpoise correction. Open shells are unrestricted, and so is a singlet where that lowers it. Each species has the spin that is lowest in ωB97M-V, which is the main method. ωB97M(2) is a double hybrid.", "CCSD(T)": "On restricted Hartree–Fock orbitals, in x2c-TZVPPall, plus MP2's change on going to x2c-QZVPPall with added diffuse functions. Hf to Hg instead have cc-pwCVTZ-PP and cc-pwCVQZ-PP, with core potentials. The valence is correlated, with any shells just under it, and the rest is frozen. It isn't extrapolated to a complete basis.", "thermal_terms": "An ideal gas at 1 bar, of rigid rotors with PBE0-D3(BJ)'s unscaled harmonic vibrations. The entropy of modes under about 100 cm⁻¹ is damped by Grimme's formula. Only one conformer counts, so entropies and free energies of floppy molecules are rough. All the methods share these terms, and the spin–orbit shift.", "charges_and_bond_orders": "Intrinsic charges and spin populations come from the DFT code's own form of intrinsic atomic orbitals, and bond orders are Wiberg–Mayer indices in similar orbitals.", "spin_orbit_coupling": "Its shift is that of self-consistent two-component PBE0, in a triple-zeta basis with spin–orbit core potentials on heavy atoms. A light degenerate radical has its first-order lowering instead, and a free F, Cl or Br atom has its hydride's shift plus that lowering (an atom's from the DFT code's built-in PBE atom)."}, "check_against_measurements": "On 36 measured main-group bond enthalpies (nearly all to H, halogens or alkyls, and none of them to Ga or In), ωB97M-V is off by a mean of 10 kJ/mol (3.1%), and passes the marks that were set beforehand. Its changes between like molecules are 18% off, and 40 of the 40 clear ones have the right sign. The other methods' mean errors are PBE0-D3(BJ) 4.7% on 39, r²SCAN-D4 5.4% on 39, ωB97M(2) 3.3%, CCSD(T) 3.3% on 38. Cases that the two ωB97M functionals were probably fitted to don't count for those.", "check_of_the_search": "Of 139 random reactions that were searched again, with 2.5 times the effort and other random starts, 0 of 263 species and 2 of 32 saddles came out over 4 kJ/mol lower. The largest fall in a barrier was 41 kJ/mol (13%). The reaction enthalpies moved by a mean of 0.1 kJ/mol (0.04%). That leaves out 1 whose repeat hadn't ended.", "products_less_reactants": {"enthalpy_at_298_K_kJ_per_mol": {"ωB97M-V": 285.9, "PBE0-D3(BJ)": 295.0, "r²SCAN-D4": 287.9, "ωB97M(2)": 300.2, "CCSD(T)": 297.1}, "agreement": "The 5 values agree on its sign. They span 14 kJ/mol, or 5% of ωB97M-V's.", "its_parts_kJ_per_mol": {"ωB97M-V electronic energy": 321.6, "spin–orbit shift": -31.7, "PBE0-D3(BJ) zero-point energy": -5.3, "heating to 298 K": 1.3}, "PBE0-D3(BJ)_entropy_at_298_K_J_per_mol_K": 132, "ωB97M-V_Gibbs_energy_at_1_bar_kJ_per_mol": {"298 K": 247, "500 K": 219, "700 K": 192}, "D3(BJ)_dispersion's_part_of_PBE0's_value_kJ_per_mol": 9.3}, "the_broken_bond_in_PBE0-D3(BJ)": {"ligand": "I", "distances_Å": {"Sn–I": 2.715}, "bond_order": 0.88, "relaxed_force_constant_N_per_m": 139, "ligand's_intrinsic_charge_e": -0.31, "ligand's_Bader_charge_e": -0.51, "electronic_energy_to_part_the_unrelaxed_fragments_kJ_per_mol": 336, "their_relaxation_afterwards_kJ_per_mol": {"the rest": -7, "the ligand": 0}}, "ceilings_on_the_rate": {"method": "A rough ceiling, as no path was searched: the equilibrium constant, times the rate at which the two products would rejoin if every collision of hard spheres 5 Å across did so, and at most kT/h. A barrier to rejoining, a change of spin or the need to line up makes the real rate lower, perhaps by powers of ten. It's the forward rate alone, in the high-pressure limit, so a small molecule at a reactor's pressure can be far slower, and a surface far faster. The rates aren't checked against measurements, and an error of 10 kJ/mol changes one 8-fold at 300 °C. The methods share their entropies, whose error can be tenfold too, and isn't in the spread.", "200 °C": {"log10_of_the_rate_per_s": {"ωB97M-V": -15.0, "PBE0-D3(BJ)": -16.0, "r²SCAN-D4": -15.2, "ωB97M(2)": -16.5, "CCSD(T)": -16.2}, "spread_across_methods_in_powers_of_ten": 1.6, "in_ωB97M-V": {"set_by": "the products' parting", "ΔH_kJ_per_mol": 286, "log10_of_the_prefactor_of_exp(−ΔH/RT)_per_s": 16.6}}, "300 °C": {"log10_of_the_rate_per_s": {"ωB97M-V": -9.5, "PBE0-D3(BJ)": -10.3, "r²SCAN-D4": -9.6, "ωB97M(2)": -10.8, "CCSD(T)": -10.5}, "spread_across_methods_in_powers_of_ten": 1.3, "in_ωB97M-V": {"set_by": "the products' parting", "ΔH_kJ_per_mol": 286, "log10_of_the_prefactor_of_exp(−ΔH/RT)_per_s": 16.6}}, "400 °C": {"log10_of_the_rate_per_s": {"ωB97M-V": -5.6, "PBE0-D3(BJ)": -6.3, "r²SCAN-D4": -5.8, "ωB97M(2)": -6.7, "CCSD(T)": -6.5}, "spread_across_methods_in_powers_of_ten": 1.1, "in_ωB97M-V": {"set_by": "the products' parting", "ΔH_kJ_per_mol": 285, "log10_of_the_prefactor_of_exp(−ΔH/RT)_per_s": 16.5}}}, "species": [{"species": "SnMe3I", "name": "iodotrimethyltin", "formula": "C3H9ISn", "spin": "singlet", "starts_relaxed": {"by the learned potential": 16, "by DFT, until clearly higher": 1}, "in_PBE0-D3(BJ)": {"bonds_to_the_centre": [{"ligand": "Me", "count": 3, "distances_Å": {"Sn–C": 2.138}, "bond_order": 0.88, "relaxed_force_constant_N_per_m": 217, "ligand's_intrinsic_charge_e": -0.26}, {"ligand": "I", "count": 1, "distances_Å": {"Sn–I": 2.715}, "bond_order": 0.88, "relaxed_force_constant_N_per_m": 139, "ligand's_intrinsic_charge_e": -0.31}], "angles_degrees": {"C–Sn–C": [113], "C–Sn–I": [106]}, "centre's_charge_e": {"intrinsic": 1.09, "Bader": 1.55}, "dipole_moment_D": 3.26, "highest_filled_level_eV": -7.12, "orbital_gap_eV": 6.48, "zero_point_energy_kJ_per_mol": 285.5, "entropy_at_298_K_J_per_mol_K": 422, "strongest_harmonic_infrared_bands_[cm⁻¹,km/mol]": [[195, 23], [517, 13], [543, 47], [792, 203], [3064, 21]], "atoms_Å": "Sn 0.000 0.000 0.000; C 1.862 -1.041 -0.134; H 1.713 -2.090 0.118; H 2.576 -0.605 0.563; H 2.258 -0.967 -1.148; C 0.205 2.105 -0.313; H 0.934 2.507 0.388; H -0.754 2.594 -0.151; H 0.540 2.298 -1.332; C -1.528 -0.872 -1.214; H -2.470 -0.354 -1.040; H -1.647 -1.923 -0.956; H -1.260 -0.788 -2.268; I -0.828 -0.287 2.569"}}, {"species": "SnMe3", "name": "trimethyltin", "formula": "C3H9Sn", "spin": "doublet", "⟨S²⟩_in_ωB97M-V": 0.752, "starts_relaxed": {"by the learned potential": 16, "by DFT, until clearly higher": 1}, "in_PBE0-D3(BJ)": {"bonds_to_the_centre": [{"ligand": "Me", "count": 3, "distances_Å": {"Sn–C": 2.164}, "bond_order": 0.91, "relaxed_force_constant_N_per_m": 194, "ligand's_intrinsic_charge_e": -0.28}], "angles_degrees": {"C–Sn–C": [108]}, "centre's_charge_e": {"intrinsic": 0.84, "Bader": 1.14}, "centre's_intrinsic_spin_population": 0.81, "dipole_moment_D": 0.38, "highest_filled_level_eV": -5.3, "orbital_gap_eV": 2.93, "zero_point_energy_kJ_per_mol": 280.2, "entropy_at_298_K_J_per_mol_K": 373, "strongest_harmonic_infrared_bands_[cm⁻¹,km/mol]": [[513, 70], [776, 134], [3052, 39], [3145, 23], [3166, 16]], "atoms_Å": "Sn 0.000 0.000 0.000; C 1.465 -0.328 1.559; H 2.473 -0.183 1.174; H 1.284 0.391 2.361; H 1.377 -1.337 1.961; C -1.965 -0.223 0.880; H -2.063 0.494 1.698; H -2.096 -1.230 1.273; H -2.740 -0.026 0.140; C 0.196 2.050 -0.667; H -0.552 2.279 -1.426; H 0.046 2.709 0.191; H 1.188 2.225 -1.080"}}, {"species": "I", "name": "iodine atom", "formula": "I", "smiles": "[I]", "spin": "doublet", "⟨S²⟩_in_ωB97M-V": 0.753}], "run_times": ["search over shapes, conformers and spins, with the learned potential OrbMol-v2, 2 runs (13 to 14 atoms): 34 to 52 s each on 4 vCPUs (AMD EPYC).", "PBE0-D3(BJ) relaxations and vibrations, in the DFT code (14 atoms): 179 s on 8 vCPUs (AMD EPYC).", "single points in four functionals, with PBE0's charges and bond orders, in the DFT code (14 atoms): 96 s on 8 vCPUs (AMD EPYC).", "PBE0-D3(BJ) relaxations and vibrations, in the DFT code, 2 runs (1 to 13 atoms): 6 to 248 s each on 4 vCPUs (AMD EPYC).", "single points in four functionals, with PBE0's charges and bond orders, in the DFT code, 2 runs (1 to 13 atoms): 7 to 102 s each on 4 vCPUs (AMD EPYC).", "PBE0 single points without and with spin–orbit coupling, in the DFT code, 3 runs (1 to 14 atoms): 4 to 35 s each on 4 vCPUs (AMD EPYC).", "CCSD(T) in a triple-zeta basis, and MP2 in a quadruple-zeta one, in the DFT code, 2 runs (13 to 14 atoms): 99 to 183 s each on 16 vCPUs (AMD EPYC).", "CCSD(T) in a triple-zeta basis, and MP2 in a quadruple-zeta one, in the DFT code (1 atoms): 5 s on 4 vCPUs (AMD EPYC).", "PBE0-D3(BJ) single points of the two unrelaxed fragments, in the DFT code (13 atoms): 7 s on 4 vCPUs (AMD EPYC)."]}